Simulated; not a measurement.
{"series": "Substitutional In at the 90° Shockley partial (single period) in diamond-cubic elements", "what_changes": "the host", "about": "These values are gathered from the members' own records, and the series may have further members that aren't given here. A pair of members is compared in the methods that have both. The methods disagree on it if two put it in opposite orders, each by more than any stated margin, and it's otherwise too close to tell if one is within that margin. Signs are counted likewise. A percentage is null where the mean size is within the margin. Agreement between methods doesn't show that they're right.", "quantities": [{"quantity": "the binding energy at the best place found, with the Fermi level at mid-gap unless a note says otherwise, in eV (positive for attraction)", "methods_and_checks": ["Plane-wave PAW DFT, on periodic arrays of dislocations 1 to 4 nm apart. r²SCAN relaxed the structures, and the other methods are single points. This kind of calculation missed its small check against measurements. In Si, r²SCAN binds neutral O 44% and neutral B 90% more strongly than measured, and neutral Au 53% more weakly, though measurements average over sites. A weaker check of sites, mostly against images of nitride alloys, passed with 9 of 10: in eight cases in GaN, AlN and diamond (four from one experiment) r²SCAN puts the solute on the observed side of the core, as its size alone would, and in GaN it picks the dislocation that gathers more Al, but not the one that gathers more Mg. Binding energies in other hosts, and the charge levels, are unchecked."], "members": [{"member": "Si", "note": "Its charge is −1 at the core and −1 in the perfect crystal.", "r²SCAN": 0.72, "HSE06": 0.74, "dielectric-dependent r²SCAN hybrid": 0.73}, {"member": "Ge", "note": "Its charge is −1 at the core and −1 in the perfect crystal. Its record lists doubts.", "r²SCAN": 0.58, "HSE06": 0.59, "dielectric-dependent r²SCAN hybrid": 0.59}], "agreement": {"margin": 0.03, "all methods": {"on_each_member's_sign": {"agree": 2, "disagree": 0}, "on_each_pair's_order": {"agree": 1, "disagree": 0}}, "HSE06 against r²SCAN": {"on_each_member's_sign": {"agree": 2, "disagree": 0}, "on_each_pair's_order": {"agree": 1, "disagree": 0}, "mean_difference": 0.015, "mean_absolute_difference_as_percent_of_the_mean_size": 2.3, "mean_absolute_difference_in_changes_between_members_as_percent_of_their_mean_size": 7.1}, "dielectric-dependent r²SCAN hybrid against r²SCAN": {"on_each_member's_sign": {"agree": 2, "disagree": 0}, "on_each_pair's_order": {"agree": 1, "disagree": 0}, "mean_difference": 0.01, "mean_absolute_difference_as_percent_of_the_mean_size": 1.5, "mean_absolute_difference_in_changes_between_members_as_percent_of_their_mean_size": 0.0}}}]}